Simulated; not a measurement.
{"formula": "Sb2S3", "space_group": "Pnma", "property": "a dopant's or impurity's charge states, levels and formation energy", "of": {"defect": "Cl on S's site", "site": ["S", "4c", 0.3759, 0.25, 0.561]}, "series": ["Guests on S's site in Sb2S3 (Pnma)", "Cl on S's site in different crystals"], "results": {"r²SCAN+rVV10": {"method": {"name": "r²SCAN+rVV10 supercell at one k-point, searched from several starting structures in PBEsol, corrected for its size, and set against HSE06's band edges, with the energies of the states that are stable or nearly so from a larger supercell of 120 atoms at four k-points", "program": "VASP 6.6.1 for the supercells and the alignment of the band edges, and our DFT code for the host's permittivities, gap in HSE06 and competing phases, with our own scripts for the search, the relaxations and the size correction", "known_error": "As it's run here, 16 levels of single donors were 0.12 eV from measured ones on average, or 39% of their mean depth. It gave no value for 4 more, which may be the harder ones. The tests of the method as it's run here weren't blind: the calculation, and our rules for which values count, were refined after results on those cases had been seen, though nothing was fitted to them. With earlier builds and no larger supercell, a blind test missed our pass mark on 20 donors, whose depths were 0.15 eV from measured ones on average (75% of the mean depth). Formation energies were checked only for 8 interstitial 3d metals in Si, and were 0.43 eV (16%) from measured ones on average, and mostly too low.", "formation_energies": "They are VASP's, all lowered by 0.01 eV, which is our DFT code's difference from it on single points at a charge of +1, each with its own elements. That is because VASP's PAW files here are lighter."}, "values": {"host_band_gap_in_HSE06_eV": 1.83, "stable_charges": [1, -1], "transition_levels": [{"charges": "+1/-1", "above_valence_band_eV": 1.43, "below_conduction_band_eV": 0.4}], "formation_energy_with_fermi_level_at_valence_band_top_eV": {"+1": -0.86, "0": 0.88, "-1": 1.99}, "formation_energy_with_fermi_level_in_mid_gap_eV": 0.05, "growth_for_these_energies": {"favours_the_defect": "most", "chemical_potentials_from_elements_at_0_K_eV": {"Cl": -1.52, "S": -0.53}, "in_equilibrium_with": ["elemental Sb", "solid Sb₄S₅Cl₂ from the Materials Project"]}, "capture_of_a_carrier": {"check_of_the_relaxation_energy": {"method": "r²SCAN+rVV10 in VASP, on its own structures, corrected for each cell's size", "in_the_first_supercell_at_one_k_point_eV": 0.71, "in_120_atoms_with_four_k_points_eV": 0.72}, "charge_before": -1, "captures": "hole", "zero_phonon_line_eV": 1.11, "relaxation_energy_eV": 0.71, "mean_phonon_energy_meV": null, "huang_rhys_factor": null, "classical_barrier_to_nonradiative_capture_eV": 0.06, "emission_peak_if_radiative_eV": null, "emission_width_at_300_K_eV": null}}, "bader_charges": {"method": "Bader's partition of r²SCAN+rVV10's density in our DFT code, on VASP's structures and spins, in units of e. They are usually much smaller than formal charges.", "by_the_cell's_charge": {"+1": {"guest": -0.64, "atom_that_it_replaces": -0.86, "nearest_neighbours": [{"element": "Sb", "count": 3, "mean_charge": 1.33, "in_the_perfect_crystal": 1.28}]}, "−1": {"guest": -0.64, "atom_that_it_replaces": -0.86, "nearest_neighbours": [{"element": "Sb", "count": 1, "mean_charge": 1.34, "in_the_perfect_crystal": 1.28}]}}}, "second_code": {"method": "Our DFT code repeated the stable states in r²SCAN+rVV10 as single points on VASP's structures and spins, with its own PAW files and its own energies of the elements. It then searched each for a lower electronic state, with the spin free and the atoms held. The structures, the band edges, any change in a larger supercell and any hydrogen-like estimate are taken from the first calculation, so those aren't checked.", "levels_above_valence_band": {"(+1/−1)": {"VASP_eV": 1.43, "dft_eV": 1.44, "difference_as_percent_of_the_gap": 0.7}}, "formation_energy_from_the_elements_in_mid_gap": {"VASP_eV": -0.93, "dft_eV": -0.94, "difference_as_percent": -1.0}, "search_by_charge": {"+1": "It found no state more than 0.05 eV lower.", "−1": "It found no state more than 0.05 eV lower."}}}, "HSE06": {"method": {"name": "HSE06 supercell at one k-point, with the atoms relaxed from where r²SCAN+rVV10 left them after a search in PBEsol, and corrected for its size, with r²SCAN+rVV10's changes of energy in a larger supercell of 120 atoms at four k-points", "program": "Our DFT code, after the semilocal runs in VASP 6.6.1, with our own scripts for the search, the relaxations and the size correction", "known_error": "As it's run here, 19 levels of single donors were 0.10 eV from measured ones on average, or 32% of their mean depth. It gave no value for 1 more, which may be the harder ones. The tests of the method as it's run here weren't blind: the calculation, and our rules for which values count, were refined after results on those cases had been seen, though nothing was fitted to them. With an earlier build of VASP, no larger supercell and the atoms held, a blind test missed our pass mark on 20 donors, whose depths were 0.13 eV from measured ones on average (59% of the mean depth)."}, "values": {"host_band_gap_eV": 1.84, "stable_charges": [1, -1], "transition_levels": [{"charges": "+1/-1", "above_valence_band_eV": 1.46, "below_conduction_band_eV": 0.37}]}}, "DD-RSH-CAM": {"method": {"name": "DD-RSH-CAM supercell at one k-point, with the atoms relaxed from where r²SCAN+rVV10 left them after a search in PBEsol, and corrected for its size, with r²SCAN+rVV10's changes of energy in a larger supercell of 120 atoms at four k-points", "program": "Our DFT code, after the semilocal runs in VASP 6.6.1, with our own scripts for the search, the relaxations and the size correction", "known_error": "As it's run here, 20 levels of single donors were 0.15 eV from measured ones on average, or 50% of their mean depth, and mostly too deep. The tests of the method as it's run here weren't blind: the calculation, and our rules for which values count, were refined after results on those cases had been seen, though nothing was fitted to them. With an earlier build of VASP, no larger supercell and the atoms held, a blind test missed our pass mark on 17 donors, whose depths were 0.19 eV from measured ones on average (79% of the mean depth)."}, "values": {"host_band_gap_eV": 1.81, "stable_charges": [1, -1], "transition_levels": [{"charges": "+1/-1", "above_valence_band_eV": 1.45, "below_conduction_band_eV": 0.36}]}}}, "agreement": "The functionals r²SCAN+rVV10, HSE06 and DD-RSH-CAM agree that this defect can turn positive (a donor level) or negative (an acceptor level), and that it is stable at a charge of +1 and −1. A level counts here however deep it is, and needn't dope the crystal. The one level that can be compared is (+1/−1): r²SCAN+rVV10, HSE06 and DD-RSH-CAM put it 78%, 79% and 80% of the way up their gaps, and differ by 2% of the gap. These results aren't independent: the hybrids start from r²SCAN+rVV10's structures and spins, or from each other's, and try no other charge, and r²SCAN+rVV10 takes HSE06's band edges.", "formation_energy_from_the_elements_in_mid_gap": {"about": "The guest comes from its element at 0 K, and any atom that it replaces returns to its own, so no compound limits their chemical potentials. The Fermi level is in the middle of HSE06's gap, and each method has its own lowest charge there. The elements have r²SCAN's structures and magnetic orders in each method, but for weak moments and moves worth under 0.05 eV, and any change that r²SCAN found in a larger supercell is added in each. Unless it's noted otherwise, the r²SCAN and rev-vdW-DF2 values are VASP's, shifted by our DFT code's difference from it on single points in r²SCAN. The HSE06 value comes from the same code and supercells as its levels, with no dispersion forces. The rev-vdW-DF2 value comes from single points in VASP on r²SCAN's structures and spins, at each charge within 0.5 eV of the lowest in r²SCAN. HSE06's and rev-vdW-DF2's formation energies haven't been checked against measurements.", "r²SCAN+rVV10": {"program": "VASP, shifted towards our DFT code", "charge": 1, "energy_eV": -0.94}, "HSE06": {"program": "our DFT code", "charge": 1, "energy_eV": -0.74, "by_charge_with_fermi_level_at_valence_band_top_eV": {"+1": -1.66, "−1": 1.26}}, "rev-vdW-DF2": {"program": "VASP, shifted towards our DFT code", "charge": 1, "energy_eV": -0.87}, "agreement": {"on_the_sign": "they agree", "spread_eV": 0.2, "spread_as_percent_of_the_mean_size": 24}}, "explaining_quantities": {"about": "These are for the first supercell, and the charges that came out stable, except those whose energy is only an estimate. Each functional relaxes from the last one's structure, and stops once it's predicted to gain under 8 meV more (16 in r²SCAN, after its first step), so distances may be a few hundredths of an Å off its own minimum, or still the last one's. One k-point can split bonds that should be equal, by as much as 6% for a soft centre in a narrow gap, and so a splitting of that size doesn't show a real distortion. A guest's move off its site may be false too. Orbitals are Kohn–Sham ones at the supercell's one k-point, which misses the band edges, and count from that functional's own valence-band top with no correction for the cell's charge, so they aren't transition levels. The nearest atoms needn't all be bonded.", "host_band_edges_on_r²SCAN+rVV10's_structure_with_the_mean_potentials_aligned": {"r²SCAN+rVV10": {"valence_band_top_eV": 0.0, "conduction_band_bottom_eV": 1.45}, "HSE06": {"valence_band_top_eV": -0.23, "conduction_band_bottom_eV": 1.6}}, "host_static_permittivity_in_r²SCAN_principal_values": [11.1, 76.5, 126.2], "r²SCAN+rVV10": {"moments_and_shares": "within VASP's atomic spheres", "nearest_atoms_of_the_replaced_atom_Å": {"Sb": [2.54, 2.55, 3.16]}, "by_charge": {"+1": {"nearest_atoms_Å": {"Sb": [2.75, 2.86, 3.26, 3.38], "S": [3.41]}, "guest_off_its_site_Å": 0.05, "largest_move_of_a_host_atom_Å": 0.3, "the_cell's_moment_μB": 0, "highest_filled_orbital": {"eV": -0.12, "percent_on_the_guest": 0}, "lowest_empty_orbital": {"eV": 1.75, "percent_on_the_guest": 2}}, "-1": {"nearest_atoms_Å": {"Sb": [2.52, 3.31, 3.33]}, "guest_off_its_site_Å": 0.13, "largest_move_of_a_host_atom_Å": 1.01, "the_cell's_moment_μB": 0, "highest_filled_orbital": {"eV": 0.34, "percent_on_the_guest": 2}, "lowest_empty_orbital": {"eV": 1.77, "percent_on_the_guest": 0}}}}, "HSE06": {"moments_and_shares": "Hirshfeld's and Voronoi's, in our DFT code", "nearest_atoms_of_the_replaced_atom_Å": {"Sb": [2.53, 2.53]}, "by_charge": {"+1": {"nearest_atoms_Å": {"Sb": [2.75, 2.86, 3.27, 3.41], "S": [3.43]}, "guest_off_its_site_Å": 0.05, "largest_move_of_a_host_atom_Å": 0.31, "the_cell's_moment_μB": 0, "highest_filled_orbital": {"eV": -0.17, "percent_on_the_guest": 0}, "lowest_empty_orbital": {"eV": 2.21, "percent_on_the_guest": 2}}, "-1": {"nearest_atoms_Å": {"Sb": [2.5, 3.32]}, "guest_off_its_site_Å": 0.15, "largest_move_of_a_host_atom_Å": 1.07, "the_cell's_moment_μB": 0, "highest_filled_orbital": {"eV": 0.29, "percent_on_the_guest": 2}, "lowest_empty_orbital": {"eV": 2.23, "percent_on_the_guest": 0}}}}, "DD-RSH-CAM": {"moments_and_shares": "Hirshfeld's and Voronoi's, in our DFT code", "nearest_atoms_of_the_replaced_atom_Å": {"Sb": [2.53, 2.53]}, "by_charge": {"+1": {"nearest_atoms_Å": {"Sb": [2.74, 2.85, 3.28, 3.4]}, "guest_off_its_site_Å": 0.05, "largest_move_of_a_host_atom_Å": 0.3, "the_cell's_moment_μB": 0, "highest_filled_orbital": {"eV": -0.19, "percent_on_the_guest": 0}, "lowest_empty_orbital": {"eV": 2.18, "percent_on_the_guest": 2}}, "-1": {"nearest_atoms_Å": {"Sb": [2.5, 3.31]}, "guest_off_its_site_Å": 0.16, "largest_move_of_a_host_atom_Å": 1.05, "the_cell's_moment_μB": 0, "highest_filled_orbital": {"eV": 0.33, "percent_on_the_guest": 2}, "lowest_empty_orbital": {"eV": 2.21, "percent_on_the_guest": 0}}}}}, "structure": {"host": {"relaxed_in": "r²SCAN+rVV10", "relaxed_by": "our DFT code", "cell": {"a": 11.467, "b": 3.841, "c": 11.223}, "sites": [["Sb", "4c", 0.029, 0.25, 0.1735], ["Sb", "4c", 0.3524, 0.25, 0.9652], ["S", "4c", 0.0497, 0.25, 0.6223], ["S", "4c", 0.2047, 0.25, 0.3092], ["S", "4c", 0.3759, 0.25, 0.561]], "starting_structure": "a calculated one from the Materials Project"}, "defect_in_r²SCAN+rVV10": {"supercell_vectors_Å": [[0.0, 0.0, -11.223], [0.0, -11.467, 0.0], [-11.522, 0.0, 0.0]], "the_16_nearest_atoms_from_the_guest_by_charge_Å": {"+1": [["Sb", -2.0, 1.19, 1.47], ["Sb", 2.12, 1.19, 1.51], ["Sb", 0.08, 1.8, -2.71], ["Sb", -1.87, -2.61, -1.07], ["S", 0.06, -1.93, -2.82], ["Sb", 1.98, -2.61, -1.07], ["S", -1.83, -0.91, 2.79], ["S", 1.93, -0.93, 2.78], ["S", -1.83, 2.88, -1.42], ["S", 1.99, 2.88, -1.41], ["S", -3.79, 0.09, 0.03], ["S", 0.06, -3.74, 0.7], ["S", 3.88, 0.09, 0.04], ["S", 0.06, 2.03, 3.59], ["Sb", 0.06, -0.25, 4.61], ["Sb", -3.76, 1.75, -2.56]], "-1": [["Sb", 1.95, 1.12, 1.14], ["Sb", 1.92, -2.48, -1.04], ["Sb", 0.02, 1.83, -2.79], ["Sb", -2.59, 1.93, 0.92], ["Sb", -1.98, -2.53, -1.07], ["S", -0.09, -1.89, -2.82], ["S", 1.83, -0.87, 2.77], ["S", -2.02, -0.81, 2.81], ["S", 3.64, -0.01, -0.12], ["S", 1.86, 2.91, -1.32], ["S", -0.09, -3.65, 0.74], ["S", -2.1, 2.97, -1.38], ["S", -3.94, 0.03, -0.07], ["S", -0.06, 2.14, 3.67], ["Sb", -0.17, -0.23, 4.39], ["Sb", 3.7, 1.78, -2.66]]}}}, "notes": {"on all the methods": ["Charges from +1 to −1 were calculated, in a supercell of 60 atoms whose images lie 11.2 Å apart. There, at one mean-value k-point, away from Γ, VASP relaxed 64 defect structures with PBEsol, and then, with r²SCAN+rVV10, the best at each charge that the defect held. A relaxation stops, often at its first step in the second functional, once it is predicted to gain under 4 meV more in the first or 8 meV in the second (16 after its first step), and that gain is counted. One that runs out of steps may have up to 50 meV left. The size correction (after Kumagai and Oba) uses a static permittivity of 11 to 126 by axis. Of the structures in PBEsol, 28 began from random distortions on the reported site, at charges of +1, 0 and −1, and five of these came to no usable end. Where PBEsol left other forms near the best there, the lowest few were relaxed in r²SCAN+rVV10 too. Last, one in PBEsol began from the best structure of a nearby charge. That stage found no clearly lower state that is counted. Each of three sites of S had its own search through the charges. The numbers here are for the site S3, on which the defect costs least in r²SCAN+rVV10, to within 0.05 eV, at a charge of −1.", "The levels on the other sites are only for information, and are from r²SCAN+rVV10's energies in the first supercell, counted from HSE06's valence-band top. On S2 it costs 0.04 eV more in mid-gap, and has (+1/−1) at 1.50 eV. On S1 it costs 0.25 eV more in mid-gap, and has (+1/−1) at 1.43 eV.", "Only the nearest neighbours are listed, so longer bonds may be left out.", "An element's sites are numbered in the order in which the structure lists them.", "Every value leaves out spin–orbit coupling, which in r²SCAN+rVV10 narrows the host's gap by 0.06 eV (4%).", "The host was relaxed with its symmetry kept. On a coarser k-mesh that both codes took, VASP's gap with the supercell's PAW files differs from our DFT code's in HSE06 by −0.042 eV (−2.3%), and in DD-RSH-CAM by −0.082 eV (−4.5%). The conduction-band bottom is set by our DFT code's gap, so depths below it from VASP's cells would change by as much against VASP's own.", "DD-RSH-CAM's share of exact exchange comes from the electronic permittivity in r²SCAN, and wasn't made self-consistent. Fitted to the screening in the random-phase approximation on r²SCAN's bands, its inverse range is 1.24 Å⁻¹.", "The search can still miss a lower structure. In 91 settled defects of a random sample, twelve further random starting structures at each charge that they held lowered the least energy at some Fermi level by over 0.1 eV in 11, in r²SCAN's first supercell. The median of those falls was 0.4 eV (17% of the gap), and the largest 1.9 eV. Counting unstable charges too, 27 of 424 states fell by over 0.1 eV. This record's values include no such further random structures.", "To scale any error here, 0.1 eV is 5.5% of this crystal's gap in HSE06. The tests and other runs of ours that the methods' notes cite mostly used earlier builds of the programs."], "on r²SCAN+rVV10": ["Aligned by the mean electrostatic potential, HSE06's valence-band top lies 0.23 eV below r²SCAN+rVV10's, and its conduction-band bottom 0.15 eV above r²SCAN+rVV10's, whose gap is 1.45 eV with the supercell's settings. Unless it is said below, a deep level stays put while those edges move, so its depth changes by that edge's shift.", "With r²SCAN+rVV10, VASP also relaxed the states that are stable or nearly so in a larger supercell, of 120 atoms whose images lie 16.0 Å apart, and corrected them likewise. That changed their energies by −0.03 eV at +1, −0.06 eV at 0 and −0.08 eV at −1. In that cell they and the perfect crystal were last relaxed with four k-points in place of one, which by itself changed their energies by up to 0.01 eV. The results include those changes, while the structures and the relaxation that follows a capture are the first cell's. Any other charge takes the change of the nearest one that was repeated. Counting from the valence-band top, the first cell alone gave (+1/−1) at 1.45 eV.", "The level (+1/−1) takes more than one electron at once (negative U), and there the charge 0 lies 0.32 eV higher.", "At a charge of +1, it has 3 Sb at 2.75 to 3.26 Å, where S had 3 Sb at 2.54 to 3.16 Å. At a charge of −1, it has 1 Sb at 2.52 Å, where S had 2 Sb at 2.54 Å (of which 1 Sb is now 3.36 Å away), and 2 Sb atoms have moved 0.8 to 1.0 Å off their sites.", "At a charge of −1 the defect can capture a hole from the valence-band top, which frees 1.11 eV. The atoms then move, by 13.9 amu^½ Å in mass-weighted distance, and give 0.71 eV to phonons, so the emission peaks at 0.40 eV. Of that relaxation, 0.10 eV is the correction for the cell's size, mostly for the ions' polarisation beyond it. The motion and its forces are only those within the cell. The two states' parabolas cross 0.06 eV up, which is the classical barrier to capture without light. Any error in HSE06's gap passes into these energies. This capture is at the level (0/−1), 1.11 eV above the valence-band top and 0.72 eV below the conduction-band bottom. That isn't among the levels above, since the state at a charge of 0 misses being stable by 0.32 eV where it comes nearest. In that state, with one unpaired electron and 54% of the atoms' spin on one Sb, it has 3 Sb at 2.62 to 3.16 Å, where S had 2 Sb at 2.54 Å, and lies 0.4 Å off the site. With the atoms held, the captured hole's level lies near its band as the supercell's own run has that, which needn't be at the edge from which these energies count. So it may be mixed with that band's states, which would weaken the forces, and the phonons' energy, the Huang–Rhys factor and any emission's width aren't settled. By these energies so much of what the capture frees goes to phonons that it would hardly give light, so its peak is only for information. In our tests of an earlier version of this method in GaN, emission peaks were 0.15 to 0.9 eV too low, or 4 to 26% of its gap.", "Cl₂ is taken as no richer than at 1000 K and 1 bar, and all else is at 0 K. With the Fermi level less than 0.86 eV above the valence-band top its energy is below zero, so it would form until it had pushed the Fermi level back.", "The chemical potentials rest on energies at 0 K in r²SCAN+rVV10, by our DFT code, of the elements, the host and any competing phases, each relaxed within its symmetry and searched for lower magnetic states in small cells. Those phases were picked from lists of known and predicted crystals by earlier calculations and learned potentials' estimates, so one may have been missed. Unmeasured cells that seem to be only the host with a little of the guest weren't counted."], "on HSE06": ["Our DFT code then relaxed the perfect cell and three of the defect's structures in HSE06, on the same lattice but without dispersion forces. The perfect cell's atoms moved by up to 0.03 Å, which gained 0.14 eV, and the defect's structures were given the same moves beforehand. The valence-band top and the gap of 1.84 eV are HSE06's by our DFT code for the crystal's own cell, whose atoms were relaxed likewise, but on a k-mesh and with its symmetry kept. That widened the gap by 0.01 eV.", "At each structure's end our DFT code searched for a lower electronic state, with the net spin free. The atoms were held in that search, so it can miss a state that is lower only once they have moved. For the states that count it found none more than 0.03 eV lower.", "With r²SCAN+rVV10, VASP also relaxed the states that are stable or nearly so in a larger supercell, of 120 atoms whose images lie 16.0 Å apart, and corrected them likewise. That changed their energies by −0.03 eV at +1, −0.06 eV at 0 and −0.08 eV at −1. In that cell they and the perfect crystal were last relaxed with four k-points in place of one, which by itself changed their energies by up to 0.01 eV. HSE06 wasn't run in that cell, and its energies at those charges are given the same changes. Any other charge takes the change of the nearest one that was repeated.", "As the Fermi level rises through the gap, the defect's charge goes from +1 to −1. (+1/−1) lies 1.46 eV above the valence-band top and 0.37 eV below the conduction-band bottom. It takes more than one electron at once (negative U), and there the charge 0 lies 0.32 eV higher.", "Counting from the valence-band top, the study from r²SCAN+rVV10's energies, in HSE06's gap of 1.83 eV on r²SCAN's structure, has (+1/−1) at 1.42 eV.", "At a charge of +1, it has 3 Sb at 2.75 to 3.27 Å, where S had 3 Sb at 2.53 to 3.20 Å. At a charge of −1, it has 1 Sb at 2.50 Å, where S had 2 Sb at 2.53 Å (of which 1 Sb is now 3.37 Å away), and 2 Sb atoms have moved 0.9 to 1.1 Å off their sites.", "The defect's own relaxation in HSE06 gained 0.01 eV at +1, 0.02 eV at 0 and 0.06 eV at −1.", "The following capture's numbers are only for information, and aren't settled, since one of its two states isn't counted as stable. At a charge of −1 the defect can capture a hole from the valence-band top, which frees 1.14 eV. The atoms then move, by 14.8 amu^½ Å in mass-weighted distance, and give 0.90 eV to phonons, so the emission peaks at 0.24 eV. Of that relaxation, 0.11 eV is the correction for the cell's size, mostly for the ions' polarisation beyond it. The motion and its forces are only those within the cell. By the forces that set off that motion, the phonons' mean energy is 12 meV, and so the Huang–Rhys factor is 77. That makes the band 0.24 eV wide at half its height in the cold, and 0.51 eV at 300 K. The two states' parabolas cross 0.02 eV up, which is the classical barrier to capture without light. Any error in HSE06's gap passes into these energies. This capture is at the level (0/−1), 1.14 eV above the valence-band top and 0.70 eV below the conduction-band bottom. That isn't among the levels above, since the state at a charge of 0 misses being stable by 0.32 eV where it comes nearest. In that state, with one unpaired electron and 55% of the atoms' spin on one Sb, it has 2 Sb at 2.58 to 3.12 Å, where S had 2 Sb at 2.53 Å (of which 1 Sb is now 3.21 Å away), and lies 0.5 Å off the site."], "on DD-RSH-CAM": ["Our DFT code then relaxed the perfect cell and three of the defect's structures in DD-RSH-CAM, on the same lattice but without dispersion forces. The perfect cell's atoms moved by up to 0.03 Å, which gained 0.10 eV, and the defect's structures were given the same moves beforehand. The valence-band top and the gap of 1.81 eV are DD-RSH-CAM's by our DFT code for the crystal's own cell, whose atoms were relaxed likewise, but on a k-mesh and with its symmetry kept. That widened the gap by 0.01 eV. DD-RSH-CAM's share of exact exchange falls from 100% at short range to 9% at long range, which is the inverse of the crystal's electronic permittivity, and is half way between at 0.4 Å.", "At each structure's end our DFT code searched for a lower electronic state, with the net spin free. The atoms were held in that search, so it can miss a state that is lower only once they have moved. For the states that count it found none more than 0.03 eV lower.", "With r²SCAN+rVV10, VASP also relaxed the states that are stable or nearly so in a larger supercell, of 120 atoms whose images lie 16.0 Å apart, and corrected them likewise. That changed their energies by −0.03 eV at +1, −0.06 eV at 0 and −0.08 eV at −1. In that cell they and the perfect crystal were last relaxed with four k-points in place of one, which by itself changed their energies by up to 0.01 eV. DD-RSH-CAM wasn't run in that cell, and its energies at those charges are given the same changes. Any other charge takes the change of the nearest one that was repeated.", "As the Fermi level rises through the gap, the defect's charge goes from +1 to −1. (+1/−1) lies 1.45 eV above the valence-band top and 0.36 eV below the conduction-band bottom. It takes more than one electron at once (negative U), and there the charge 0 lies 0.32 eV higher.", "Counting from the valence-band top, the study from r²SCAN+rVV10's energies, in HSE06's gap of 1.8 eV, has (+1/−1) at 1.42 eV. That puts (+1/−1) 0.40 eV below HSE06's conduction-band bottom.", "At a charge of +1, it has 3 Sb at 2.74 to 3.28 Å, where S had 3 Sb at 2.53 to 3.20 Å. At a charge of −1, it has 1 Sb at 2.50 Å, where S had 2 Sb at 2.53 Å (of which 1 Sb is now 3.36 Å away), and 2 Sb atoms have moved 0.8 to 1.0 Å off their sites.", "The defect's own relaxation in DD-RSH-CAM gained 0.01 eV at +1, 0.02 eV at 0 and 0.04 eV at −1.", "The following capture's numbers are only for information, and aren't settled, since one of its two states isn't counted as stable. At a charge of −1 the defect can capture a hole from the valence-band top, which frees 1.13 eV. The atoms then move, by 14.4 amu^½ Å in mass-weighted distance, and give 0.82 eV to phonons, so the emission peaks at 0.32 eV. Of that relaxation, 0.11 eV is the correction for the cell's size, mostly for the ions' polarisation beyond it. The motion and its forces are only those within the cell. By the forces that set off that motion, the phonons' mean energy is 11 meV, and so the Huang–Rhys factor is 74. That makes the band 0.22 eV wide at half its height in the cold, and 0.49 eV at 300 K. The two states' parabolas cross 0.03 eV up, which is the classical barrier to capture without light. Any error in DD-RSH-CAM's gap passes into these energies. This capture is at the level (0/−1), 1.13 eV above the valence-band top and 0.68 eV below the conduction-band bottom. That isn't among the levels above, since the state at a charge of 0 misses being stable by 0.32 eV where it comes nearest. In that state, with one unpaired electron and 52% of the atoms' spin on one Sb, it has 2 Sb at 2.58 to 3.12 Å, where S had 2 Sb at 2.53 Å (of which 1 Sb is now 3.20 Å away), and lies 0.4 Å off the site."]}, "run_times": ["HSE06 single point, with a search for lower states, in our DFT code, 2 runs (60 atoms): 202 to 296 s each on 8 vCPUs (AMD EPYC).", "HSE06 relaxation, with a search for lower states, in our DFT code, 4 runs (60 atoms): 418 to 569 s each on 8 vCPUs (AMD EPYC, Intel Xeon).", "HSE06 band edges of the host in our DFT code, 2 runs (20 atoms): 37 to 92 s each on 16 vCPUs (AMD EPYC, Intel Xeon).", "HSE06 relaxation of the host's own cell in our DFT code (20 atoms): 162 s on 8 vCPUs (Intel Xeon).", "DD-RSH-CAM single point, with a search for lower states, in our DFT code, 2 runs (60 atoms): 294 to 361 s each on 8 vCPUs (AMD EPYC).", "DD-RSH-CAM relaxation, with a search for lower states, in our DFT code, 4 runs (60 atoms): 393 to 800 s each on 8 vCPUs (AMD EPYC, Intel Xeon).", "DD-RSH-CAM band edges of the host in our DFT code, 2 runs (20 atoms): 164 to 165 s each on 16 vCPUs (Intel Xeon).", "DD-RSH-CAM relaxation of the host's own cell in our DFT code (20 atoms): 129 s on 8 vCPUs (AMD EPYC).", "HSE06 single point of a reference in our DFT code, 2 runs (2 to 32 atoms): 5 to 67 s each on 8 vCPUs (AMD EPYC).", "r²SCAN+rVV10 single point, with a search for lower states, in our DFT code, 3 runs (60 atoms): 34 to 67 s each on 8 vCPUs (AMD EPYC, Intel Xeon).", "r²SCAN+rVV10 single point of a reference in our DFT code, 2 runs (2 to 32 atoms): 5 to 8 s each on 8 vCPUs (Intel Xeon)."]}